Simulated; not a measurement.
{"formula": "Sr6PdAu2", "space_group": "Pnnm", "property": "plasma frequency and Fermi velocity", "method": {"name": "r²SCAN", "program": "The DFT code and BoltzTraP2 26.3.1", "known_error": "In our tests on 28 metals, its plasma frequencies missed the measured ones by 13% in the median and were mostly too high, most of all in the magnets Fe and FeSn, at 1.7 and 2.6 times the measured."}, "notes": ["BoltzTraP2 interpolated the bands from 364 irreducible k-points. The sums over the Fermi surface are at 300 K, without spin–orbit coupling. The plasma frequency is Drude's, unscreened. All electrons are taken to have one mean free path λ, which isn't calculated. Correlations that make electrons heavier are left out."], "values": {"plasma_frequency_eV": 1.41, "rms_fermi_velocity_1e5_m_per_s": 2.99, "resistivity_times_mean_free_path_1e-16_ohm_m2": 79.9, "lowest_plasma_frequency_eV": 1.21, "highest_plasma_frequency_eV": 1.7, "resistivity_times_mean_free_path_along_best_axis_1e-16_ohm_m2": 57.4, "resistivity_times_mean_free_path_along_worst_axis_1e-16_ohm_m2": 112}, "structure": {"cell": {"a": 7.247, "b": 7.706, "c": 13.226}, "sites": [["Sr", "4g", 0.2289, 0.3298, 0], ["Sr", "8h", 0.2406, 0.8354, 0.1619], ["Pd", "2a", 0, 0, 0], ["Au", "4f", 0, 0.5, 0.1763]], "relaxed_in": "r²SCAN", "starting_structure": "a calculated one from the Alexandria database"}, "ground_state": {"method": "r²SCAN", "program": "dft", "energy_above_hull_meV_per_atom": 16, "magnetic_order": "none"}, "notes_on_the_results": {"notes": ["The plasma frequency is 1.70 eV along b, 1.28 along a and 1.21 along c, with a root mean square of 1.41. On their own k-mesh, these sums have 0.35 states per eV and atom at the Fermi level.", "The resistivity times λ is 57.4 × 10⁻¹⁶ Ω m² along b, 89.3 along a and 112 along c, with a harmonic mean of 79.9."]}, "run_times": {"this_property": ["r²SCAN single point with band energies, 7 runs (18 atoms, 64 k-points): from 20 s (bands at 28 k-points) to 80 s (bands at 150 k-points) on 16 vCPUs, summing to 6.2 min.", "BoltzTraP2, band interpolation and Boltzmann transport, 4 runs (18 atoms, 8 bands): from 2 s (28 irreducible k-points) to 3 s (364 irreducible k-points) on 4 vCPUs (AMD EPYC), summing to 10 s.", "Together these used 1.7 vCPU-hours."]}}